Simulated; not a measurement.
{"formula": "KReO4", "space_group": "I4_1/a", "property": "Pockels effect", "method": {"name": "the symmetry of the structure as r²SCAN relaxed it, within 0.03 Å", "program": "dft", "known_error": "It is exact for that structure, but the relaxation can lose a weak distortion, and can't find one that the starting structure's symmetry forbids."}, "notes": ["The values leave out spin–orbit coupling.", "The remaining notes are on the crystal's structure and ground state.", "The gap in r²SCAN is typically 20 to 30% too narrow, by our tests."], "values": {"largest_r_pm_per_V": 0.0, "largest_n3r_pm_per_V": 0.0, "largest_n3r_over_the_permittivity_along_the_field_pm_per_V": 0.0}, "structure": {"origin_choice": 2, "cell": {"a": 5.697, "c": 12.506}, "sites": [["K", "4a", 0, 0.25, 0.125], ["Re", "4b", 0, 0.25, 0.625], ["O", "16f", 0.1243, 0.0334, 0.7038]], "relaxed_in": "r²SCAN", "starting_structure": "a measured one from the Crystallography Open Database"}, "ground_state": {"method": "r²SCAN", "program": "dft", "energy_above_hull_meV_per_atom": 0, "magnetic_order": "none"}, "notes_on_the_results": {"notes": ["It is zero, since the crystal has an inversion centre.", "The remaining notes are on the crystal's structure and ground state.", "The crystal's relaxation began in space group I4_1 with 12 atoms in the primitive cell, and ended within 0.03 Å of the higher symmetry of space group I4_1/a.", "An estimate puts this formula's other structure higher. It rests on a stored DFT result in the DFT code's r²SCAN+rVV10, shifted by a fit to the scale of the DFT code's r²SCAN. Only the shift depends on a structure that a learned potential relaxed."]}}